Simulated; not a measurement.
{"formula": "InGe2SbTe5", "space_group": "P3m1", "property": "Bader charges", "method": {"name": "r²SCAN+rVV10, with Bader's analysis of the density", "program": "our DFT code", "known_error": "In our tests on over 100 crystals, our DFT code's and VASP's mean charges of an element differed by 0.01 e in the median, and by about 0.3 e at most, in perchlorates, where our DFT code's match a calculation with all the electrons."}, "notes": ["Sites are numbered by element in the order of the structure's list, and are given only where an element's atoms differ by 0.05 e or more.", "A Bader charge is not an oxidation state: in a salt it's usually smaller, and in an alloy it also counts how the atoms share the space.", "Our own script averages the atoms' charges, and gives any maximum of the density on a bond between two like atoms of a non-metal or metalloid to those atoms.", "Electrons between the atoms, as in an electride, count as an atom's unless the density has a maximum there.", "The values leave out spin–orbit coupling."], "structure": {"cell": {"a": 4.204, "c": 17.484}, "sites": [["In", "1a", 0, 0, 0], ["Ge", "1b", "1/3", "2/3", 0.217], ["Ge", "1b", "1/3", "2/3", 0.5499], ["Sb", "1c", "2/3", "1/3", 0.774], ["Te", "1a", 0, 0, 0.2978], ["Te", "1a", 0, 0, 0.6736], ["Te", "1b", "1/3", "2/3", 0.8893], ["Te", "1c", "2/3", "1/3", 0.09], ["Te", "1c", "2/3", "1/3", 0.4694]], "relaxed_in": "r²SCAN+rVV10", "starting_structure": "a calculated one from the Materials Project"}, "values": {"mean_charges_e": {"In": 0.81, "Ge": 0.37, "Sb": 0.55, "Te": -0.42}, "charges_of_unlike_sites_e": {"Te1": -0.33, "Te2": -0.34, "Te3": -0.58, "Te4": -0.54, "Te5": -0.3}, "mean_basin_volumes_Å3": {"In": 20.4, "Ge": 21.6, "Sb": 25.6, "Te": 35.7}}, "ground_state": {"method": "r²SCAN+rVV10", "program": "our DFT code", "energy_above_hull_meV_per_atom": 48, "magnetic_order": "none"}, "run_times": {"this_property": ["Our DFT code, r²SCAN+rVV10 single point with Bader charges (9 atoms, 441 k-points): 25 s on 16 vCPUs (AMD EPYC)."]}}